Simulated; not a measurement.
{"formula": "GdInO3", "space_group": "P6_3cm", "property": "core-level binding energy in X-ray photoemission", "of": {"line": "In 3d5/2"}, "method": {"name": "HSE06 without the valence electrons' spin–orbit coupling, with a core electron taken out of one atom in a supercell of 90 atoms, and the valence electrons relaxed (ΔSCF)", "program": "dft", "known_error": "In our tests without moments, this calculation in HSE06 put 15 measured lines of elements past Ti too low by 0.4 to 2.8 eV, so only differences between one element's crystals should be set against measurements."}, "notes": ["The spins were started in the crystal's ferrimagnetic order.", "The hole leaves the supercell charged. The DFT code adds 0.40 eV for its periodic images, with the electrons' permittivity of 4.7 to 4.8 that it gives in PBEsol.", "Counted from the valence band's top, an energy tells as much of that top as of the atom's charge, and a spectrum that is counted from the Fermi level would lie higher.", "The energies are the calculation's own, with no measured line to set their scale. In the supercell, the DFT code's search for a lower state of the electrons was off. Satellites, vibrations and surfaces are left out.", "The remaining notes are on the crystal's structure and ground state.", "The gap of an oxide of Zn, Cd, In or tetravalent Sn in r²SCAN is often half the real one.", "r²SCAN can choose the wrong magnetic order, or give one to a crystal that really has none."], "caution": "The crystal's structure or ground state is in some doubt; see the notes after the results.", "structure": {"cell": {"a": 6.358, "c": 12.344}, "sites": [["Gd", "2a", 0, 0, 0], ["Gd", "4b", "1/3", "2/3", 0.0363], ["In", "6c", 0.3335, 0, 0.2708], ["O", "2a", 0, 0, 0.3], ["O", "4b", "1/3", "2/3", 0.2452], ["O", "6c", 0.3065, 0, 0.101], ["O", "6c", 0.3611, 0, 0.4392]], "relaxed_in": "r²SCAN", "starting_structure": "a measured one from the Crystallography Open Database"}, "values": {"binding_energy_from_the_valence_band_top_eV": 439.48, "counted_from": "the valence band's top"}, "ground_state": {"method": "r²SCAN", "program": "dft", "energy_above_hull_meV_per_atom": 0, "magnetic_order": "ferrimagnetic", "kind_of_order_is_decided_in_this_method": false}, "notes_on_the_results": {"notes": ["The same calculation in plain r²SCAN gives 442.54 eV. Part of that difference is the core's own, and alike in all of the element's crystals.", "The remaining notes are on the crystal's structure and ground state.", "Learned potentials relaxed some other structures of this formula and put them higher, and DFT didn't calculate them, so one may still be lower.", "The magnetic order is undecided, since the lowest states are too close to rank with confidence.", "The gap depends on the order: in r²SCAN and on the same k-points, another state, with opposed spins and no net moment, has a gap that is 0.12 eV wider."]}, "run_times": {"this_property": ["HSE06 single point (30 atoms, 24 k-points, spin-polarised): 1.7 min on 16 vCPUs (AMD EPYC).", "PBEsol DFPT permittivity and Born charges with their ground state (30 atoms, 75 k-points, 144-point k-mesh for the field's response in a reduced basis, spin-polarised): 8.4 min on 16 vCPUs (AMD EPYC).", "pydefect, image-charge correction: 2 s on 4 vCPUs (AMD EPYC).", "HSE06 ΔSCF core-level binding energy from a ground state and a core-hole run (90 atoms, 2×2×2 k-mesh, spin-polarised): 41 min on 32 vCPUs (AMD EPYC).", "r²SCAN single point (30 atoms, 24 k-points, spin-polarised): 32 s on 4 vCPUs (AMD EPYC).", "r²SCAN ΔSCF core-level binding energy from a ground state and a core-hole run (90 atoms, 2×2×2 k-mesh, spin-polarised): 5.2 min on 16 vCPUs (AMD EPYC).", "Together these used 26 vCPU-hours."]}}